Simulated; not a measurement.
{"formula": "CaAlGeF", "space_group": "P4/nmm", "property": "refractive index and optical absorption", "method": {"name": "r²SCAN by independent particles, moved to HSE06's gap, without excitons, local fields, phonons or spin–orbit coupling", "program": "dft", "known_error": "In our tests on 54 crystals with direct gaps over 1.2 eV, it missed the refractive index measured below the gap by 3% on average, while Abbe numbers were about a quarter too high, and absorption near the edge was often only half the measured."}, "caution": "Some of these results are doubtful; see the notes after them.", "structure": {"origin_choice": 2, "cell": {"a": 4.002, "c": 8.962}, "sites": [["Ca", "2c", 0.25, 0.25, 0.3614], ["Al", "2a", 0.75, 0.25, 0], ["Ge", "2c", 0.25, 0.25, 0.8209], ["F", "2b", 0.75, 0.25, 0.5]], "relaxed_in": "r²SCAN", "starting_structure": "a calculated one from the Alexandria database"}, "values": {"refractive_index_at_long_wavelengths": 3.27, "electronic_permittivity": 10.7, "refractive_index_at_589_nm": 3.87, "refractive_index_at_589_nm_by_polarisation": {"across c": 4.14, "along c": 3.26}, "birefringence_at_long_wavelengths": 0.49, "birefringence_at_589_nm": 0.876, "abbe_number": null, "onset_of_direct_absorption_at_1_per_μm_eV": 1.57, "onset_above_band_gap_eV": 1.29, "onset_of_direct_absorption_at_10_per_μm_eV": 2.68, "direct_absorption_at_589_nm_per_μm": 3.4, "efficiency_of_an_ideal_solar_cell_0.5_μm_thick_by_direct_absorption_percent": 1.3}, "ground_state": {"method": "r²SCAN", "program": "dft", "energy_above_hull_meV_per_atom": 42, "magnetic_order": "none"}, "notes_on_the_results": {"notes": ["Every transition is moved up by 0.08 eV, which makes the least direct gap 0.31 eV, as in HSE06. The band gap in HSE06 is 0.28 eV, and without phonons nothing is absorbed between the two.", "The transition across r²SCAN's least direct gap, at Γ, is forbidden or nearly so: its Kane energy 2|p|²/m is under 0.01 eV. The first transition at that point whose mean Kane energy is 1 eV or more lies 2.37 eV higher.", "Direct absorption that is under 1 per μm, but can still matter in a thick piece, begins at the least direct gap of 0.31 eV.", "Some polarisation reaches 1 per μm at 1.53 eV, and at 2.77 eV all of them do, a spread of 1.24 eV. By axis, it is first reached at 1.53 eV across c and 2.77 eV along c.", "Up to 7 eV, the mean ε₂, smoothed by 0.1 eV, has peaks of 26 at 3.2 eV, 25 at 3.6 eV and 25 at 4.4 eV.", "Light of 589 nm lies above the direct gap, so the index there is the real part of a complex one, which we haven't tested and which can change fast with the wavelength. The mean index rises by 0.6407 from 656 to 486 nm, for an Abbe number of 4.5, which doesn't count, since the crystal absorbs at or near those wavelengths.", "Sunlight (AM1.5G) offers 69.0 mA/cm² above the band gap of 0.28 eV, of which a film 500 nm thick on a mirror, with no reflection at its front, absorbs 28.6. With only the radiative loss of a perfect absorber with that gap, a film's efficiency would be 1.3%.", "Spin–orbit coupling, which is left out, narrows the least direct gap by 0.07 eV, and may move the onsets by as much.", "The onsets share the error of HSE06's gap. In our tests on 27 semiconductors to which it gave under 1 eV, HSE06 missed the measured gap by 0.2 eV on average.", "The remaining notes are on the crystal's structure and ground state.", "In r²SCAN, a gap as narrow as this crystal's is often half the real one, or less."]}, "run_times": {"this_property": ["HSE06 single point with band energies, 6 runs (8 atoms, 147 k-points): from 24 s to 33 s (both of those: bands at 5 k-points) on 16 vCPUs (AMD EPYC), summing to 2.9 min.", "r²SCAN single point with independent-particle optics, 2 runs (8 atoms, 256 k-points): 10 s (1 k-point for the optics, 21 empty bands) and 5.4 min (40 empty bands, k·p interpolation between the k-points) on 4 vCPUs (AMD EPYC).", "Together these used 69 vCPU-minutes."]}}